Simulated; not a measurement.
{"series": "Atoms on a site of S, beside a vacancy on a site of S in the same plane of atoms, in monolayer ZrS₂", "what_changes": "what is put in", "about": "These values are gathered from the members' own records, and the series may have further members that aren't given here. A pair of members is compared in the methods that have both. The methods disagree on it if two put it in opposite orders, each by more than any stated margin, and it's otherwise too close to tell if one is within that margin. Signs are counted likewise. A percentage is null where the mean size is within the margin. Agreement between methods doesn't show that they're right.", "quantities": [{"quantity": "the neutral defect's formation energy, with every element from its own phase, in eV", "methods_and_checks": ["Plane-wave DFT, of single defects or pairs in free-standing monolayers, in cells of 72 to 252 sites at Γ, with no spin–orbit coupling. Each charge's lowest shape and spin was searched for, and charged cells are corrected to a lone defect. HSE06, r²SCAN+rVV10 and rev-vdW-DF2 are relaxed on their own lattices. The screened hybrid, whose exact exchange follows the sheet's screening, is a single point on HSE06's structure. X_Y is X on a site of Y, v a vacancy, ad an adatom and i an interstitial. The levels missed their lab check, by about 15% of the gap against 12 that were measured on substrates, and ordered those no better than chance. HSE06's type of doping was right in 24 of 26 cases. No formation energy was checked against a measurement."], "members": [{"member": "v_S–v_S", "note": "A carrier spreads over the cell, so this value depends on the cell's size. In r²SCAN+rVV10 it moves by +0.36 eV from Γ to the zone's boundary. At the charge 0, r²SCAN+rVV10 has another shape or spin than HSE06, and rev-vdW-DF2 starts from that.", "HSE06": 6.94, "r²SCAN+rVV10": 6.77, "rev-vdW-DF2": 5.75}, {"member": "O_S–v_S", "note": "A carrier spreads over the cell, so this value depends on the cell's size. In r²SCAN+rVV10 it moves by +0.26 eV from Γ to the zone's boundary.", "HSE06": 1.18, "r²SCAN+rVV10": 0.87, "rev-vdW-DF2": 0.31}, {"member": "Zr_S–v_S", "note": "The defect overlaps its images, so this value depends on the cell's size. In r²SCAN+rVV10 it moves by +0.17 eV from Γ to the zone's boundary.", "HSE06": 7.23, "r²SCAN+rVV10": 7.28}], "agreement": {"margin": 0.1, "all methods": {"on_each_member's_sign": {"agree": 3, "disagree": 0}, "on_each_pair's_order": {"agree": 3, "disagree": 0}}, "r²SCAN+rVV10 against HSE06": {"on_each_member's_sign": {"agree": 3, "disagree": 0}, "on_each_pair's_order": {"agree": 3, "disagree": 0}, "mean_difference": -0.143, "mean_absolute_difference_as_percent_of_the_mean_size": 3.5, "mean_absolute_difference_in_changes_between_members_as_percent_of_their_mean_size": 6.0}, "rev-vdW-DF2 against HSE06": {"on_each_member's_sign": {"agree": 2, "disagree": 0}, "on_each_pair's_order": {"agree": 1, "disagree": 0}, "mean_difference": -1.03, "mean_absolute_difference_as_percent_of_the_mean_size": 25.4, "mean_absolute_difference_in_changes_between_members_as_percent_of_their_mean_size": 5.6}}}, {"quantity": "the (+1/0) level, in eV above the middle of each method's own gap", "methods_and_checks": ["Plane-wave DFT, of single defects or pairs in free-standing monolayers, in cells of 72 to 252 sites at Γ, with no spin–orbit coupling. Each charge's lowest shape and spin was searched for, and charged cells are corrected to a lone defect. HSE06, r²SCAN+rVV10 and rev-vdW-DF2 are relaxed on their own lattices. The screened hybrid, whose exact exchange follows the sheet's screening, is a single point on HSE06's structure. X_Y is X on a site of Y, v a vacancy, ad an adatom and i an interstitial. The levels missed their lab check, by about 15% of the gap against 12 that were measured on substrates, and ordered those no better than chance. HSE06's type of doping was right in 24 of 26 cases. No formation energy was checked against a measurement."], "members": [{"member": "v_S–v_S", "note": "HSE06's gap is 2.05 eV. A carrier spreads over the cell, so this is a shallow, band-like level whose depth is mostly set by the cell's size, above all in the screened hybrid. In r²SCAN+rVV10 it moves by +0.06 eV from Γ to the zone's boundary. At the charge +1, r²SCAN+rVV10 has another shape or spin than HSE06, and rev-vdW-DF2 starts from that. At the charge 0, r²SCAN+rVV10 has another shape or spin than HSE06, and rev-vdW-DF2 starts from that.", "HSE06": 0.78, "screened hybrid": 0.77, "r²SCAN+rVV10": 0.56, "rev-vdW-DF2": 0.36}, {"member": "O_S–v_S", "note": "HSE06's gap is 2.05 eV. A carrier spreads over the cell, so this is a shallow, band-like level whose depth is mostly set by the cell's size, above all in the screened hybrid. In r²SCAN+rVV10 it moves by +0.08 eV from Γ to the zone's boundary.", "HSE06": 0.81, "screened hybrid": 0.81, "r²SCAN+rVV10": 0.59, "rev-vdW-DF2": 0.39}, {"member": "Zr_S–v_S", "note": "HSE06's gap is 2.05 eV. At the charge +1 the same atoms were 0.3 eV lower as another defect, in r²SCAN+rVV10's rough search, though against the neutral state the counted one then gained most of that in the main cell.", "HSE06": 0.7, "screened hybrid": 0.68, "r²SCAN+rVV10": 0.56}], "agreement": {"margin": 0.1, "all methods": {"on_each_member's_sign": {"agree": 3, "disagree": 0}, "on_each_pair's_order": {"agree": 0, "disagree": 0, "too_close_to_tell": 3}}, "screened hybrid against HSE06": {"on_each_member's_sign": {"agree": 3, "disagree": 0}, "on_each_pair's_order": {"agree": 1, "disagree": 0, "too_close_to_tell": 2}, "mean_difference": -0.01, "mean_absolute_difference_as_percent_of_the_mean_size": 1.3, "mean_absolute_difference_in_changes_between_members_as_percent_of_their_mean_size": null}, "r²SCAN+rVV10 against HSE06": {"on_each_member's_sign": {"agree": 3, "disagree": 0}, "on_each_pair's_order": {"agree": 0, "disagree": 0, "too_close_to_tell": 3}, "mean_difference": -0.193, "mean_absolute_difference_as_percent_of_the_mean_size": 25.3, "mean_absolute_difference_in_changes_between_members_as_percent_of_their_mean_size": null}, "rev-vdW-DF2 against HSE06": {"on_each_member's_sign": {"agree": 2, "disagree": 0}, "on_each_pair's_order": {"agree": 0, "disagree": 0, "too_close_to_tell": 1}, "mean_difference": -0.42, "mean_absolute_difference_as_percent_of_the_mean_size": 52.8, "mean_absolute_difference_in_changes_between_members_as_percent_of_their_mean_size": null}}}]}